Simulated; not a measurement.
{"formula": "FrSnSb", "space_group": "P6_3mc", "property": "Mössbauer parameters", "of": {"nucleus": "119Sn"}, "method": {"name": "r²SCAN+rVV10", "program": "dft", "known_error": "In our tests its isomer shifts missed 27 measured ones by 0.12 mm/s on average, and its splittings were typically a quarter off, and too large for tin(II)."}, "notes": ["The parameters are for atoms at rest. Velocities are for the γ ray of 23.87 keV. The splitting has the sign of eQVzz, for the excited level's tabulated quadrupole moment Q of −132 mb (Stone, IAEA, INDC(NDS)-0833, 2021).", "The isomer shift is against CaSnO₃ or SnO₂, from the density at the nucleus by a straight line that is fitted to the measured shifts of 27 sites. How well it ranks similar crystals hasn't been tested.", "Spin–orbit coupling is left out, which can move the gradients at and beside Sn and Sb. In our tests it moved some heavy elements' by next to nothing, and Bi's in Bi₂Se₃ by over half.", "The remaining notes are on the crystal's structure and ground state.", "Nearly all the compounds of Fr from which the hull is built are copies of like elements' compounds, so a missing competing phase is likelier than usual.", "The ground state's two gaps alone don't show whether spin–orbit coupling has inverted the bands.", "With spin–orbit coupling a gap in r²SCAN+rVV10 is usually too narrow, unless the bands are inverted, so it needn't be nearer the real one than the gap without."], "caution": "The crystal's structure or ground state is in some doubt; see the notes after the results.", "structure": {"cell": {"a": 4.473, "c": 14.483}, "sites": [["Fr", "2b", "1/3", "2/3", 0], ["Sn", "2a", 0, 0, 0.2091], ["Sb", "2b", "1/3", "2/3", 0.3042]], "relaxed_in": "r²SCAN+rVV10", "starting_structure": "a guess, made by putting other elements into another crystal's structure, with its cell estimated from like compounds, by learned potentials and a fit to DFT's volumes"}, "values": {"sites": {"Sn": {"isomer_shift_mm_per_s": 2.47, "quadrupole_splitting_mm_per_s": 1.04, "Vzz_1e21_V_per_m2": -12.6, "asymmetry": 0, "Vzz_axis": "along c"}}}, "ground_state": {"method": "r²SCAN+rVV10", "program": "dft", "energy_above_hull_meV_per_atom": 0, "magnetic_order": "none"}, "notes_on_the_results": {"notes": ["By Löwdin's projections, Sn's valence shell holds 1.66 s and 2.61 p electrons, of which the p orbital along the axis of Vzz holds 1.07 electrons, and the two across it 0.77 each on average. These counts move charge from anions to cations, so they compare only between sites with like neighbours, and to about 0.03 electron. In our tests such counts followed large changes of a gradient, but not always those of about 10%. In a few test crystals an s electron was worth about +3.6 mm/s of shift, and a p electron −0.4.", "The remaining notes are on the crystal's structure and ground state.", "In r²SCAN+rVV10, a gap as narrow as this crystal's is often half the real one, or less."]}, "run_times": {"this_property": ["r²SCAN+rVV10 single point with electric field gradients (6 atoms, 243 k-points): 32 s on 4 vCPUs (Intel Xeon).", "r²SCAN+rVV10 single point (6 atoms, 243 k-points): 56 s on 4 vCPUs (Intel Xeon).", "Together these used 5.9 vCPU-minutes."]}}